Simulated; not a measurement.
{"formula": "CaHAsO4·H2O", "space_group": "Pbcn", "property": "spin–orbit splittings at the band edges", "method": {"name": "r²SCAN with spin–orbit coupling", "program": "dft", "known_error": "In our tests on 11 semiconductors with no atom heavier than tellurium, r²SCAN's split-off energies were typically 5% under the measured ones (in Carrier and Wei, arXiv:cond-mat/0403409), while its gaps are usually too narrow, and its spin splittings have had only one test against measurement (Sakano et al., arXiv:1205.3005)."}, "notes": ["The bands, and so the gap, were made self-consistent with spin–orbit coupling, with no atom moved.", "The crystal has an inversion, which with time reversal keeps every level twofold, so no band's spins are split.", "Coordinates of k are in the reciprocal axes of the conventional cell.", "The remaining notes are on the crystal's structure and ground state.", "The gap in r²SCAN+rVV10 is typically 20 to 30% too narrow, by our tests."], "values": {"r²SCAN_gap_without_the_coupling_eV": 5.03, "r²SCAN_gap_with_the_coupling_eV": 5.03, "valence_top_at": "near k = (0, 0.17, 0)", "conduction_bottom_at": "Γ", "valence_spin_splitting_meV": 0, "valence_spin_splitting_coefficient_α_eV_Å": 0, "conduction_spin_splitting_meV": 0, "conduction_spin_splitting_coefficient_α_eV_Å": 0}, "structure": {"cell": {"a": 6.877, "b": 7.885, "c": 15.766}, "sites": [["Ca", "8d", 0.1238, 0.1844, 0.0459], ["H", "8d", 0.0841, 0.1254, 0.6498], ["H", "8d", 0.172, 0.0126, 0.2137], ["H", "8d", 0.1857, 0.236, 0.3118], ["As", "8d", 0.1258, 0.4393, 0.8875], ["O", "8d", 0.0438, 0.303, 0.577], ["O", "8d", 0.0448, 0.3677, 0.364], ["O", "8d", 0.1074, 0.0051, 0.6595], ["O", "8d", 0.2037, 0.0626, 0.465], ["O", "8d", 0.2181, 0.3533, 0.7943]], "relaxed_in": "r²SCAN+rVV10", "starting_structure": "a measured one from the Crystallography Open Database"}, "ground_state": {"method": "r²SCAN+rVV10", "program": "dft", "energy_above_hull_meV_per_atom": 5, "magnetic_order": "none"}, "notes_on_the_results": {"notes": ["Without the coupling, neither edge is a threefold level that lies clear of the other bands, so no split-off energy is given."]}, "run_times": {"this_property": ["r²SCAN single point, 2 runs (80 atoms): 17 s (12 k-points) and 28 s (48 k-points) on 16 vCPUs (AMD EPYC).", "r²SCAN single point with band energies, 2 runs (80 atoms, 12 k-points): 19 s (bands at 11 k-points) and 34 s (bands at 22 k-points) on 16 vCPUs (AMD EPYC).", "r²SCAN+SOC single point with band energies (80 atoms, 12 k-points, with a search for the band edges over many further k-points): 47 s on 16 vCPUs (AMD EPYC).", "Together these used 39 vCPU-minutes."]}}